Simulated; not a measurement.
{"film": "amorphous GeO₂", "guest": "Zn", "method": "Plane-wave PAW DFT in our DFT code, at Γ, in fixed periodic cells with one added atom of the guest. Many starts were proposed by a learned potential, and r²SCAN found every structure here, with a cutoff of 330 eV, coarse grids and a held total spin. Energies are single points at those structures, with a free spin and the program's search for lower electronic states, in r²SCAN, r²SCAN+rVV10 and PBEsol at 570 eV, and in HSE06 and DD-PBE0 at 510 eV. (The cutoffs are smooth, and the program's warnings quote their upper ends, 10% higher.) Another method may prefer another site, spin or path than r²SCAN's. DD-PBE0 is PBE0 with 1/ε∞ of exact exchange, here 0.4. A full shell with a wide gap was tested for a magnetic state only in r²SCAN. There is no spin–orbit coupling, and no thermal or zero-point term. A cell's highest filled and lowest empty Kohn–Sham levels are given where they lie at the guest, shifted for its images, which can put them outside the gap.", "cells": "The film is modelled by 6 periodic cells, with no surface, which were chosen from 11 for a low energy and a wide gap. First the learned potential PET-MAD-S 1.6 quenched them from the melt at a median rate of about 60 K/ps, with springs to keep hot anions from pairing. r²SCAN, in an earlier build of our DFT code, then aged each by keeping whichever of over 100 local disturbances lowered it, and r²SCAN+rVV10 relaxed it to zero stress. This record uses 2 of them.", "check_against_measurements": "We found no measured energy of solution or charge level to check these against. Ten ions' bonds in silica, two silicate glasses and As₂Se₃ were a mean of 3.7% from those in X-ray absorption, and mostly too long, which missed our mark of 3%. The measured ions have compensating charges nearby, which these lack, and six are in a glass of another composition.", "known_errors": "Cells scatter by a median 0.14 eV, and in 10 trials another seed's first search moved the stablest energy by a mean of 0.15 eV (each about 6% of a typical one), and at worst by 0.65 eV. In cells four times as large, 9 energies at charge +1 moved by a mean of 0.02 eV (about 1%), 16 at +2 by 0.10 eV (2%), and 10 at higher charges by 0.25 eV (5%), and at worst by 0.53 eV. About a tenth of charged sites have a potential that is centred away from the guest, and can be further off. VASP's r²SCAN, at the same structures, differed from 21 energies of solution by a mean of 0.04 eV (1.5%). A search twice as hard found a site over 0.1 eV lower for 16 of 81 charges, and ended that much higher for 3. Real films have rarer and deeper sites, and other defects, than a few small cells do, and their density may differ.", "film_alone": {"atoms_in_a_cell": {"Ge": 36, "O": 72}, "density_g_per_cm3": 3.45, "r²SCAN_permittivity_at_Γ_as_a_median_of_three_cells": {"static": 5.12, "optical": 2.5}, "gap_at_Γ_eV": {"r²SCAN": 4.08, "r²SCAN+rVV10": 4.04, "PBEsol": 3.39, "HSE06": 5.33, "DD-PBE0": 7.73}}, "definitions": "An energy of solution is that of moving one atom from its own crystal (hcp Zn, relaxed in each semilocal method on a dense mesh), or from the vacuum, to the lowest site found in a cell. Any electrons go to or from the middle of that method's gap. A real contact sets another Fermi level, and each eV higher adds the charge × 1 eV, so a negative energy needn't mean that the metal dissolves. A charge is the whole cell's, and needn't be the guest's oxidation state. Its images are corrected by Kumagai and Oba's scheme. Charges from 0 to +2 were tried. A learned potential relaxed over 100 starts in a cell, in its voids and its bonds, and at each charge r²SCAN relaxed the lowest few and some others. The guest replaces no atom, so a slow reaction with the film could end lower. A charge has values only if r²SCAN leaves no loose electron, hole or spin in the film in at least half of the cells, though the film's own bonds may take up or give a pair of electrons. A level under 0 or over the gap lies in a band. Two of the film's atoms count as bonded up to 0.33 Å over their covalent radii's sum, unless both are Si, Ge, B or P and they share two or more N, O or C neighbours. A bond is listed as broken or made only if their distance also changes by over 0.5 Å, and a metal's contacts with metals, Si or Ge aren't listed.", "methods_agree_on": {"the_sign_from_its_crystal": true, "the_sign_from_the_free_atom": true}, "doubts": ["Some of these results are doubtful; see the notes after them."], "notes_on_the_results": {"doubts": ["At charge +1 in cell 1, in r²SCAN, r²SCAN+rVV10, PBEsol, HSE06 and DD-PBE0, an electron lies in the film, away from the guest.", "At charge +1 in cell 1, the program questions the state or energy in HSE06 and DD-PBE0 (gap_may_close).", "At charge +1, the cells' sites rank quite differently in DD-PBE0 than in r²SCAN, so the mean there is probably too high, and its levels unsure."]}, "run_times": ["the guest's starting places, by geometry alone, 2 runs: 30 to 31 s each on 4 vCPUs (Intel Xeon).", "relaxations with a learned potential, and not DFT, 12 runs (109 atoms): 6 to 29 s each on one shared H100.", "relaxations at each charge, in r²SCAN at the searches' cutoff, in our DFT code, 2 runs (109 atoms): 1,183 to 1,220 s each on 8 vCPUs (AMD EPYC).", "single points in r²SCAN, then r²SCAN+rVV10, then PBEsol, with the search for lower states, in our DFT code, 8 runs (108 to 109 atoms): 54 to 1,167 s each on 8 vCPUs (AMD EPYC, Intel Xeon).", "single points in HSE06, then DD-PBE0, with the search for lower states, in our DFT code, 2 runs (108 atoms): 15 s each on one H200.", "single points in HSE06, then DD-PBE0, with the search for lower states, in our DFT code, 6 runs (109 atoms): 16 to 40 s each on one H100.", "relaxations of the film with the guest taken out, in r²SCAN at the searches' cutoff, in our DFT code, 2 runs (108 atoms): 286 to 1,146 s each on 4 vCPUs (AMD EPYC 9755, Intel Xeon).", "the free atom in r²SCAN, in our DFT code (1 atoms): 19 s on 8 vCPUs (AMD EPYC).", "the free atom in r²SCAN+rVV10, in our DFT code (1 atoms): 18 s on 8 vCPUs (AMD EPYC).", "the free atom in PBEsol, in our DFT code (1 atoms): 8 s on 8 vCPUs (AMD EPYC).", "the free atom in HSE06, in our DFT code (1 atoms): 29 s on 8 vCPUs (AMD EPYC).", "the free atom in DD-PBE0, in our DFT code (1 atoms): 49 s on 8 vCPUs (AMD EPYC).", "the guest's own crystal, relaxed in r²SCAN, in our DFT code (2 atoms): 11 s on 8 vCPUs (AMD EPYC).", "the guest's own crystal, relaxed in r²SCAN+rVV10, in our DFT code (2 atoms): 12 s on 8 vCPUs (AMD EPYC).", "the guest's own crystal, relaxed in PBEsol, in our DFT code (2 atoms): 8 s on 8 vCPUs (AMD EPYC)."]}